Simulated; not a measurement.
{"formula": "YMgAlSe4", "space_group": "Imma", "property": "point defect", "of": {"defect": "Be on Al's site"}, "method": {"name": "r²SCAN+rVV10 supercell at one k-point, searched from several starting structures in PBEsol, corrected for its size, and set against HSE06's band edges", "program": "VASP 6.6.1, with our DFT code for the band edges and the permittivity, and pydefect 0.10.1 for the correction", "known_error": "Twenty-four acceptors' levels were 0.26 eV from measured ones on average, and mostly too deep, and localised holes were up to 0.8 eV too deep; formation energies were 0.5 eV off for Schottky and Frenkel pairs, nearly all in halides, and a like calculation of neutral oxygen vacancies was 0.8 eV off."}, "notes": ["Charges from +3 to −1 were calculated, in a supercell of 56 atoms whose images lie 11.1 Å apart. There, at one mean-value k-point, away from Γ, VASP relaxed 16 defect structures with PBEsol, and then, with r²SCAN+rVV10, the best at each charge that the defect held. A relaxation stops, often at its first step in the second functional, once it is predicted to gain under 4 meV more in the first or 8 meV in the second, and that gain is counted. One that runs out of steps may have up to 50 meV left. The size correction (after Kumagai and Oba) uses a static permittivity of 11.8 to 13.5 by axis."], "caution": "Some of these results are doubtful; see the notes after them.", "values": {"host_band_gap_eV": 1.4, "stable_charges": null, "transition_levels": [{"charges": "+2/+1", "above_valence_band_eV": null, "below_conduction_band_eV": null}, {"charges": "+1/0", "above_valence_band_eV": null, "below_conduction_band_eV": null}, {"charges": "0/-1", "above_valence_band_eV": 0.35, "below_conduction_band_eV": 1.05}], "formation_energy_with_fermi_level_at_valence_band_top_eV": {"+3": 1.62, "+2": 1.13, "+1": null, "0": 1.5, "-1": 1.85}, "formation_energy_with_fermi_level_in_mid_gap_eV": 1.15, "growth_for_these_energies": {"favours_the_defect": "most", "chemical_potentials_from_elements_at_0_K_eV": {"Be": -1.65, "Al": -2.21}, "in_equilibrium_with": ["the phases into which the crystal would decompose, in its place", "solid MgSe from the Materials Project", "solid Y₂Se₃ from the Materials Project", "solid MgAl₂Se₄ (structure by analogy)", "solid BeSe from the Materials Project", "solid Y₈Se₁₅ (structure by analogy)"]}, "unpaired_electrons": {"+2": 1, "+1": 0, "0": 1, "-1": 0}, "capture_of_a_carrier": {"charge_before": 0, "captures": "electron", "zero_phonon_line_eV": 1.05, "relaxation_energy_eV": 0.46, "mean_phonon_energy_meV": 29, "huang_rhys_factor": 16.0, "classical_barrier_to_nonradiative_capture_eV": 0.18, "emission_peak_if_radiative_eV": 0.58, "emission_width_at_300_K_eV": 0.38}}, "structure": {"cell": {"a": 7.867, "b": 7.874, "c": 11.121}, "sites": [["Y", "4c", 0.25, 0.25, 0.25], ["Mg", "4a", 0, 0, 0], ["Al", "4e", 0, 0.25, 0.619], ["Se", "8h", 0, 0.0065, 0.7524], ["Se", "8i", 0.2408, 0.25, 0.9963]], "relaxed_in": "r²SCAN+rVV10", "starting_structure": "a calculated one from the Alexandria database"}, "ground_state": {"method": "r²SCAN+rVV10", "program": "our DFT code", "energy_above_hull_meV_per_atom": 58, "magnetic_order": "none"}, "notes_on_the_results": {"notes": ["Aligned by the mean electrostatic potential, HSE06's valence-band top lies 0.32 eV below r²SCAN+rVV10's, and its conduction-band bottom 0.05 eV above r²SCAN+rVV10's, whose gap is 1.03 eV with the supercell's settings. Unless it is said below, a deep level stays put while those edges move, so its depth changes by that edge's shift.", "At the level (0/−1) the hole is localised on a single Se (one with 1 Be, 2 Mg and 1 Y neighbours), though it is at the point of spreading. Its energy is taken from the orbital that it empties, in the distorted cell with that orbital filled, since r²SCAN would spread it out, and moves with the valence-band top from r²SCAN to HSE06.", "At a charge of −1, it has 4 Se at 2.33 Å, where Al had 4 Se at 2.42 Å. At a charge of +2, with one unpaired electron and 81% of the atoms' spin on two Se, it has 4 Se at 2.16 to 2.28 Å, where Al had 4 Se at 2.42 Å, and lies 0.7 Å off the site, and 2 Se atoms have moved 0.9 Å towards the defect's site, and two Se have formed a bond of 2.30 Å. At a charge of 0 the defect has the localised hole. 52% of its orbital is on one Se, with 15% in all on two more Se nearby. The first Se's bond to Be, of 2.32 Å, lengthens by 0.11 Å, its 2 bonds to Mg, of 2.71 Å, lengthen by between 0.09 and 0.27 Å, and its bond to Y, of 2.78 Å, lengthens by 0.14 Å.", "These energies put the crystal 58 meV per atom above its competing phases of other formulas, so it is taken as level with them, which narrows the chemical potentials' range or fixes them.", "At a charge of 0 the defect can capture an electron from the conduction-band bottom, which frees 1.05 eV. The atoms then move, by 3.0 amu^½ Å in mass-weighted distance, and give 0.46 eV to phonons, so the emission peaks at 0.58 eV. Of that relaxation, 0.14 eV is the correction for the cell's size, mostly for the ions' polarisation beyond it. The motion and its forces are only those within the cell. By the forces that set off that motion, the phonons' mean energy is 29 meV, and so the Huang–Rhys factor is 16. That makes the band 0.27 eV wide at half its height in the cold, and 0.38 eV at 300 K. The two states' parabolas cross 0.18 eV up, which is the classical barrier to capture without light. Any error in HSE06's gap passes into these energies. Stiff modes rule the phonons' mean energy, so the Huang–Rhys factor is a lower bound. In our tests in GaN, this method's emission peaks were 0.15 to 0.9 eV too low.", "The closed shell at a charge of +1 came out unstable beside a stable open one, from whose structure it wasn't started. So a lower form or spin of it may have been missed, and its energy and levels aren't settled.", "These numbers aren't settled, and are only for information. The charges that came out stable are +2, 0 and −1. With the Fermi level at the valence-band top, the formation energy came out at 1.45 eV at a charge of +1. Counted from the valence-band top, the runs put the level (+2/0) at 0.18 eV.", "No growth is in equilibrium with so unstable a crystal. Its own atoms' chemical potentials are on average 0.06 eV higher than those that are used, and one element's may be many times that, which would shift the formation energies, but not the levels.", "Its structure at a charge of +1 isn't described here, and may differ by bonds that are broken or made. Only the nearest neighbours are listed, so longer bonds may be left out.", "The remaining notes are on the crystal's structure and ground state.", "At its size, the gap in r²SCAN+rVV10 is typically 20 to 40% too narrow, by our tests, and can be under half the real one."]}, "run_times": {"this_property": ["Our DFT code, r²SCAN single point, 2 runs (14 atoms): 8 s (3×3×3 k-mesh) and 18 s (5×5×5 k-mesh) on 4 vCPUs (AMD EPYC).", "Our DFT code, r²SCAN single point with band energies (14 atoms, 3×3×3 k-mesh, bands at 47 k-points): 10 s on 16 vCPUs (AMD EPYC).", "Our DFT code, r²SCAN single point with band energies, 2 runs (14 atoms): 11 s (3×3×3 k-mesh, bands at 5 k-points) and 13 s (4×4×4 k-mesh, bands at 4 k-points) on 4 vCPUs.", "Our DFT code, HSE06 single point (14 atoms, 48 k-points): 2.2 min on 16 vCPUs (Intel Xeon).", "Our DFT code, r²SCAN DFPT Γ-point phonons, permittivity and Born charges with their ground state (14 atoms, 72 k-points, further k-points of its own for the field's response): 60 s on 16 vCPUs (AMD EPYC).", "pydefect, finite-size charge corrections, 25 runs: 2 to 3 s each on 4 vCPUs (Intel Xeon), summing to 53 s.", "Its runs, timed or not, include those on the perfect crystal, and any on an element, but not those behind its hull of competing phases."]}}